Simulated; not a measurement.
{"formula": "Ni9CuGe2", "space_group": "P4/mmm", "property": "electric field gradients and quadrupole couplings", "method": {"name": "r²SCAN", "program": "our DFT code", "known_error": "In our tests on 74 crystals, none a known magnet or with a U, 83 quadrupole couplings lay typically 10% from the measured ones, but small ones can be far off, and in four salts with nearly degenerate d orbitals Fe's Mössbauer splittings were mostly 1.6 to 3 times too large."}, "notes": ["The gradients are for atoms at rest. Vzz is the tensor's principal value of largest size. A coupling is the size of eQVzz/h, for the isotope's tabulated quadrupole moment Q (Stone, IAEA, INDC(NDS)-0833, 2021). A site's number counts its element's sites in the structure's order.", "The gradient at Ni1, Ni2, Ni3 and Ni4 is less sure than the known error says. In our repeats of gradients over 0.3 × 10²¹ V/m² that passed our other checks, our DFT code's and VASP's sizes differed by over a quarter at 17 of 48 sites of Ni and 12 of 44 of Ir, against 4% of all others.", "The gradients are those of the magnetic state, whose order, uneven filling of the orbitals or slight distortion can give a site a gradient or an asymmetry that the structure's symmetry forbids. Where it makes a site's atoms differ, the largest is given. An NQR line leaves out the hyperfine field of that order, which would split it.", "The remaining notes are on the crystal's structure and ground state.", "r²SCAN can give a metal moments that are too large, or that the real one lacks, and can choose the wrong order."], "caution": "Some of these results are doubtful; see the notes after them.", "values": {"sites": {"Ni1": {"Vzz_1e21_V_per_m2": 2.15, "asymmetry": 0.0, "isotope": "61Ni", "quadrupole_coupling_size_MHz": 8.41, "highest_NQR_line_MHz": 4.21}, "Ni2": {"Vzz_1e21_V_per_m2": -4.0, "asymmetry": 0.02, "isotope": "61Ni", "quadrupole_coupling_size_MHz": 15.7, "highest_NQR_line_MHz": 7.84}, "Ni3": {"Vzz_1e21_V_per_m2": -3.82, "asymmetry": 0.0, "isotope": "61Ni", "quadrupole_coupling_size_MHz": 14.9, "highest_NQR_line_MHz": 7.47}, "Ni4": {"Vzz_1e21_V_per_m2": -0.99, "asymmetry": 0.53, "isotope": "61Ni", "quadrupole_coupling_size_MHz": 3.86, "highest_NQR_line_MHz": 2.02}, "Cu": {"Vzz_1e21_V_per_m2": -0.12, "asymmetry": 0.0, "Vzz_axis": "along c", "isotope": "63Cu", "quadrupole_coupling_size_MHz": 0.648, "highest_NQR_line_MHz": 0.324}, "Ge": {"Vzz_1e21_V_per_m2": -0.17, "asymmetry": 0.0, "isotope": "73Ge", "quadrupole_coupling_size_MHz": 0.808, "highest_NQR_line_MHz": 0.135}}}, "structure": {"cell": {"a": 3.531, "c": 10.534}, "sites": [["Ni", "1a", 0, 0, 0], ["Ni", "2e", 0, 0.5, 0.5], ["Ni", "2g", 0, 0, 0.334], ["Ni", "4i", 0, 0.5, 0.165], ["Cu", "1c", 0.5, 0.5, 0], ["Ge", "2h", 0.5, 0.5, 0.3291]], "relaxed_in": "r²SCAN", "starting_structure": "a calculated one from the Alexandria database"}, "ground_state": {"method": "r²SCAN", "program": "our DFT code", "energy_above_hull_meV_per_atom": 36, "magnetic_order": "ferromagnetic"}, "notes_on_the_results": {"notes": ["At Cu, a coarser mesh of k-points changes the gradient by 32%.", "By Löwdin's projections, Cu's d orbitals hold 9.73 electrons, and dxy + dx²−y² − (dxz + dyz)/2 − dz² is −0.01, with z along the axis of Vzz. These counts move charge from anions to cations, so they compare only between sites with like neighbours, and to about 0.03 electron. A positive imbalance makes Vzz more positive, but uneven p orbitals, which aren't counted, often outweigh it.", "At Ni1, Ni2, Ni3, Ni4 and Ge, a coarser mesh of k-points may change the gradient by up to a quarter, or by 0.04 × 10²¹ V/m² where it is small."]}, "run_times": {"this_property": ["Our DFT code, r²SCAN single point with electric field gradients, 2 runs (12 atoms, spin-polarised): 46 s (726 k-points) and 54 s (1,352 k-points) on 16 vCPUs (AMD EPYC).", "Our DFT code, r²SCAN single point (12 atoms, 784 k-points, spin-polarised): 41 s on 16 vCPUs (AMD EPYC).", "Together these used 38 vCPU-minutes."]}}